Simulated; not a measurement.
{"formula": "CaZnO2", "space_group": "Pnma", "property": "phonon spectrum", "method": {"name": "harmonic phonons by finite displacements in r²SCAN", "program": "The DFT code for the forces and phonopy 4.13 for the interpolation, with our own scripts for the force constants and sums", "known_error": "In our tests of r²SCAN on insulators without moments, the highest optical frequency at Γ, without any longitudinal shift, was typically 1.3% from the measured one (91 crystals) and the entropy at 298 K 1.2% (62), with nine in ten within about 6 and 4%, but one soft polar mode was 30% too low."}, "notes": ["The force constants are from frozen waves at 12 distinct wavevectors, on a superlattice that is at least 11 Å across.", "The LO–TO splitting is from Born charges and ε∞ found by perturbation theory with r²SCAN.", "The optical frequencies at Γ are without the shift of the longitudinal modes.", "The sums over the modes are given whether or not the crystal survives to each temperature, and leave out anharmonicity and thermal expansion.", "An instability between the calculated wavevectors could be missed, as could a weak one to a uniform strain.", "The Debye temperature is that of a Debye spectrum with the same mean frequency, and can lie far from the usual one, which rests on the sound waves.", "The dispersion's lines are in the reciprocal axes of the conventional cell, and run from Γ up to the wave that doubles the primitive cell. A point with * is interpolated, which is least sure for the lowest branches, and can make a real mode imaginary. At ζ = 0 the longitudinal modes have their shift for that direction.", "Wavevectors q are in the reciprocal axes of the conventional cell.", "The remaining notes are on the crystal's structure and ground state.", "The gap in r²SCAN is typically 20 to 30% too narrow, by our tests."], "values": {"has_imaginary_modes": false, "highest_frequency_cm-1": 632, "optical_frequencies_at_gamma_cm-1": [52, 90, 96, 101, 107, 107, 133, 146, 156, 157, 157, 172, 176, 183, 186, 208, 224, 227, 228, 230, 234, 263, 265, 277, 281, 282, 300, 302, 307, 330, 348, 362, 408, 409, 412, 432, 432, 434, 434, 471, 499, 524, 537, 605, 630], "highest_longitudinal_frequency_at_gamma_cm-1": 632, "frequencies_at_zone_boundary_cm-1": {"q = (0, 0, 1/2)": [38, 38, 54, 54, 99, 99, 115, 115, 125, 125, 132, 132, 156, 156, 174, 174, 186, 186, 204, 204, 227, 227, 240, 240, 282, 282, 287, 287, 294, 294, 306, 306, 330, 330, 408, 408, 423, 423, 433, 433, 452, 452, 514, 514, 538, 538, 631, 631], "q = (1/2, 0, 0)": [77, 77, 97, 97, 108, 108, 111, 111, 143, 143, 151, 151, 160, 160, 176, 176, 188, 188, 213, 213, 246, 246, 259, 259, 261, 261, 274, 274, 281, 281, 332, 332, 372, 372, 393, 393, 418, 418, 425, 425, 467, 467, 492, 492, 569, 569, 595, 595], "q = (1/2, 0, 1/2)": [92, 92, 100, 100, 101, 101, 104, 104, 148, 148, 151, 151, 154, 154, 157, 157, 204, 204, 220, 220, 253, 253, 258, 258, 262, 262, 265, 265, 300, 300, 307, 307, 376, 376, 391, 391, 418, 418, 425, 425, 469, 469, 493, 493, 574, 574, 589, 589], "q = (0, 1/2, 1/2)": [96, 96, 107, 107, 167, 167, 167, 167, 179, 179, 181, 181, 189, 189, 215, 215, 230, 230, 231, 231, 244, 244, 257, 257, 300, 300, 300, 300, 336, 336, 343, 343, 371, 371, 398, 398, 400, 400, 439, 439, 440, 440, 524, 524, 557, 557, 596, 596], "q = (0, 1/2, 0)": [96, 96, 108, 108, 161, 161, 164, 164, 182, 182, 182, 182, 196, 196, 218, 218, 224, 224, 229, 229, 239, 239, 260, 260, 300, 300, 305, 305, 335, 335, 343, 343, 372, 372, 385, 385, 425, 425, 426, 426, 442, 442, 521, 521, 559, 559, 596, 596], "q = (1/2, 1/2, 0)": [97, 97, 97, 97, 148, 148, 148, 148, 174, 174, 174, 174, 202, 202, 202, 202, 234, 234, 234, 234, 252, 252, 252, 252, 324, 324, 324, 324, 348, 348, 348, 348, 378, 378, 378, 378, 426, 426, 426, 426, 495, 495, 495, 495, 566, 566, 566, 566], "q = (1/2, 1/2, 1/2)": [98, 98, 98, 98, 148, 148, 148, 148, 177, 177, 177, 177, 196, 196, 196, 196, 236, 236, 236, 236, 254, 254, 254, 254, 323, 323, 323, 323, 349, 349, 349, 349, 378, 378, 378, 378, 426, 426, 426, 426, 495, 495, 495, 495, 566, 566, 566, 566]}, "dispersion_cm-1": {"(ζ, 0, 0)": {"ζ = 0": [0, 0, 0, 52, 90, 96, 101, 107, 133, 136, 146, 156, 157, 157, 172, 176, 183, 186, 224, 227, 228, 230, 234, 239, 263, 265, 281, 281, 282, 302, 307, 330, 348, 362, 392, 408, 409, 412, 432, 432, 434, 471, 499, 517, 524, 585, 605, 630], "ζ = 1/4*": [41, 52, 72, 96, 101, 102, 105, 119, 126, 139, 152, 156, 159, 162, 167, 177, 177, 189, 215, 223, 239, 240, 241, 256, 263, 264, 275, 277, 281, 297, 310, 344, 346, 365, 395, 407, 412, 413, 430, 431, 451, 471, 489, 514, 530, 586, 598, 615], "ζ = 1/2": [77, 77, 97, 97, 108, 108, 111, 111, 143, 143, 151, 151, 160, 160, 176, 176, 188, 188, 213, 213, 246, 246, 259, 259, 261, 261, 274, 274, 281, 281, 332, 332, 372, 372, 393, 393, 418, 418, 425, 425, 467, 467, 492, 492, 569, 569, 595, 595]}, "(0, ζ, 0)": {"ζ = 0": [0, 0, 0, 52, 90, 96, 101, 107, 107, 133, 146, 156, 157, 157, 172, 176, 183, 186, 208, 225, 227, 228, 230, 234, 263, 265, 277, 281, 300, 302, 307, 330, 348, 348, 362, 408, 412, 432, 432, 434, 434, 471, 499, 524, 537, 589, 605, 630], "ζ = 1/4": [73, 79, 86, 102, 110, 118, 141, 147, 148, 149, 167, 183, 183, 193, 204, 218, 219, 222, 237, 243, 248, 252, 253, 254, 265, 272, 277, 285, 293, 298, 321, 335, 339, 363, 393, 397, 414, 423, 433, 460, 468, 482, 486, 515, 519, 581, 598, 613], "ζ = 1/2": [96, 96, 108, 108, 161, 161, 164, 164, 182, 182, 182, 182, 196, 196, 218, 218, 224, 224, 229, 229, 239, 239, 260, 260, 300, 300, 305, 305, 335, 335, 343, 343, 372, 372, 385, 385, 425, 425, 426, 426, 442, 442, 521, 521, 559, 559, 596, 596]}, "(0, 0, ζ)": {"ζ = 0": [0, 0, 0, 52, 96, 101, 107, 107, 107, 133, 156, 157, 157, 159, 172, 176, 183, 186, 208, 225, 227, 228, 234, 246, 263, 265, 277, 281, 282, 300, 307, 324, 330, 348, 408, 409, 412, 432, 432, 434, 434, 471, 499, 524, 537, 537, 630, 632], "ζ = 1/4*": [21, 27, 45, 60, 78, 106, 108, 111, 114, 131, 142, 156, 157, 166, 172, 173, 176, 190, 200, 211, 227, 227, 242, 250, 265, 274, 282, 282, 289, 299, 304, 319, 328, 341, 408, 409, 416, 430, 433, 433, 439, 464, 504, 521, 537, 537, 631, 632], "ζ = 1/2": [38, 38, 54, 54, 99, 99, 115, 115, 125, 125, 132, 132, 156, 156, 174, 174, 186, 186, 204, 204, 227, 227, 240, 240, 282, 282, 287, 287, 294, 294, 306, 306, 330, 330, 408, 408, 423, 423, 433, 433, 452, 452, 514, 514, 538, 538, 631, 631]}}, "density_of_states": {"bin_width_cm-1": 40, "percent_of_modes": [0, 2, 9, 9, 11, 10, 12, 8, 7, 6, 7, 6, 5, 3, 4, 1]}, "mean_frequency_cm-1": 293, "mean_frequency_by_element_cm-1": {"Ca": 230, "Zn": 179, "O": 382}, "debye_temperature_of_the_mean_frequency_K": 563, "widest_gap_cm-1": 0, "zero_point_energy_meV_per_atom": 54.6, "vibrational_free_energy_meV_per_atom": {"50 K": 54, "100 K": 53, "200 K": 43, "298 K": 24, "600 K": -72, "1000 K": -256}, "vibrational_entropy_J_per_K_mol_atoms": {"50 K": 1.2, "100 K": 5.2, "200 K": 14.4, "298 K": 22.0, "600 K": 37.8, "1000 K": 50.1}, "isochoric_heat_capacity_J_per_K_mol_atoms": {"50 K": 3.0, "100 K": 9.2, "200 K": 17.3, "298 K": 20.7, "600 K": 23.7, "1000 K": 24.5}, "isochoric_specific_heat_at_298_K_J_per_g_K": 0.603, "mean_on_site_force_constant_N_per_m": {"Ca": 138, "Zn": 167, "O": 154}, "rms_displacement_along_one_axis_at_298_K_Å": {"Ca": 0.076, "Zn": 0.085, "O": 0.083}, "rms_displacement_along_one_axis_at_0_K_Å": {"Ca": 0.046, "Zn": 0.043, "O": 0.057}, "rms_displacement_by_axis_at_298_K_Å": {"Ca": {"a": 0.08, "b": 0.071, "c": 0.076}, "Zn": {"a": 0.097, "b": 0.077, "c": 0.082}, "O": {"a": 0.09, "b": 0.079, "c": 0.079}}}, "structure": {"cell": {"a": 5.58, "b": 3.183, "c": 10.709}, "sites": [["Ca", "4c", 0.1255, 0.25, 0.1417], ["Zn", "4c", 0.3705, 0.25, 0.8887], ["O", "4c", 0.1081, 0.25, 0.7446], ["O", "4c", 0.2471, 0.25, 0.4803]], "relaxed_in": "r²SCAN", "starting_structure": "a calculated one from the Alexandria database"}, "ground_state": {"method": "r²SCAN", "program": "dft", "energy_above_hull_meV_per_atom": 34, "magnetic_order": "none"}, "notes_on_the_results": {"notes": ["The zone's boundary is listed only where a wave doubles the cell. The softest mode there has 58% of its kinetic energy on Zn, 25% on Ca and 17% on O, and moves the atoms mostly along a. Zn moves furthest.", "The spectrum has no gap wider than 6 cm⁻¹."]}, "run_times": {"this_property": ["r²SCAN single point (16 atoms, 128 k-points): 17 s on 4 vCPUs (AMD EPYC).", "r²SCAN single point, 88 runs: from 8 s (16 atoms, 128 k-points) to 62 s (64 atoms, 32 k-points) on 16 vCPUs (AMD EPYC), summing to 40 min.", "r²SCAN DFPT permittivity and Born charges with their ground state (16 atoms, 80 k-points, further k-points of its own for the field's response): 20 s on 16 vCPUs (AMD EPYC).", "phonopy, phonon spectrum and thermal properties from given force constants (16 atoms): 4 s on 4 vCPUs (AMD EPYC).", "phonopy, phonon density of states from given force constants (16 atoms): 3 s on 4 vCPUs (AMD EPYC).", "phonopy, phonon dispersion from given force constants (16 atoms): 2 s on 4 vCPUs (AMD EPYC).", "Together these used 11 vCPU-hours."]}}